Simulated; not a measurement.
{"fragment": "SiH3CH3", "formula": "SiCH6", "covered_by": "Cl*, 14 in the cell, or 8.8 a nm²", "face": "MnP-type RhSi(011)", "about": "Part of a network of reactions for the thermal atomic layer deposition of RhSi on itself. The slab was cut from the crystal at rev-vdW-DF2's lattice (a = 5.570, b = 3.107, c = 6.393 Å), and is 7.0 Å thick, with its lowest 50% of atoms held and Si outermost. In rev-vdW-DF2 it had the lowest surface energy of 38 endings of 9 low-index faces that aren't polar, each in its smallest cell, at chemical potentials midway between those of the film's equilibria with its two neighbouring solids. In rev-vdW-DF2's tests of this slab with Cl, CO and an adatom, a finer k-mesh than the energies' moved an energy of adsorption by up to 0.02 eV (1.2%), and more held layers by 0.05 eV (3.8%), where the percentages are of those energies' mean size. The film is taken to be this form of the crystal, though it may grow in another, or be amorphous.", "method": "Plane-wave PAW DFT in our DFT code. rev-vdW-DF2 made the structures and vibrations, from starts that learned potentials proposed, and r²SCAN+rVV10, optB88-vdW and RPBE are single points on those structures. optB88-vdW is close kin to rev-vdW-DF2, so their agreement shows little. RPBE has no dispersion, so it binds large fragments too weakly, to the slab and to each other. A star marks what is adsorbed. Energies are electronic, with no zero-point energy unless they say so. PET-MAD ran with D3 dispersion. The slab is Rh48Si48, with its lowest 48 atoms held, in a cell of 1.58 nm² by 27.5 Å, with a dipole correction. Its k-mesh is 2×2 shifted for structures and 2×2 shifted for energies, which are extrapolated from a Gaussian smearing of 0.2 eV. Each energy had a search for lower electronic states. rev-vdW-DF2's also tested for a magnet, and the other methods have spin only where it found one. In a bond or a structure the slab's atoms are marked (s) and the layer's (l), and z is from the slab's highest atom under the layer alone. Atoms count as bonded within 1.22 times the sum of their covalent radii plus 0.1 Å, and hollows of different stacking aren't told apart. Wavenumbers are with the slab held still, so by the reduced mass the stretch of a bond to one of its atoms is too low, by up to about half where that atom is much the lighter. The layer is held still too, so the stretch of a heavy atom's bond to one of its light atoms can be several times too low. The layer's copies are spectators, and whatever the equation names is added to them. Every structure has that same count, which stay whole on the slab but are arranged anew, and its energy is taken against the layer alone, as its own search arranged it, which needn't be the lowest way. What is added can squeeze the spectators into the rest of a small cell, which can cost more than on a wide face at this coverage. Only a metal atom that is added, bare or in a complex, may bond to spectators, and not if one of its ligands is their like. Any other bond to one counts as another species, and so as another step. Whether such a layer would form, or last at a process's temperature, isn't tested here.", "the_layer_alone_in_rev-vdW-DF2": {"copies_by_their_bonds": {"Cl to 1 Si": 8, "Cl to 2 Rh": 6}}, "known_errors": ["Against 9 binding energies of H, O and small molecules on Ru, Rh and Ir, derived from measurements, the mean absolute error was 0.33 eV (29% of the mean size) in rev-vdW-DF2, 0.49 (43%) in r²SCAN+rVV10, 0.33 (29%) in optB88-vdW and 0.29 (25%) in RPBE. In rev-vdW-DF2, all of them were too strong. RPBE's error is mostly that of NH₃ and two alkanes, which it binds too weakly or not at all. In rev-vdW-DF2, 7 differences between them of over 0.2 eV (0.61 on average) were 25% off, and 100% had the right sign. So rev-vdW-DF2 missed our pass mark (0.2 eV and 25%, with differences under 50% off and 85% right in sign). Trends between faces are barely tested. No measured case had a halogen, a precursor or a large ligand, or was on Mo or a compound.", "That check is of clean faces. Among spectators only two values were checked, water's binding among O on Ru and CO's barrier to burning among O on Rh (with 0.44 of a layer, against the measured 0.5), and the mean absolute error was 0.18 eV (20% of the mean size) in rev-vdW-DF2, 0.33 (37%) in r²SCAN+rVV10, 0.18 (21%) in optB88-vdW and 0.27 (30%) in RPBE. These are too few for a pass.", "A lower arrangement may exist. A fragment that is no step's reactant has seldom had such a start.", "Of 161 random states and tops on covered faces, a search twice as long from another seed found one lower by over 0.1 eV for 29 (18%), by 1.12 eV at most, and only a higher one for 25. It found one for 1 of the 2 that had none.", "In 14 random cases with no spin in the narrower cells, VASP's r²SCAN+rVV10 gave the saddles' heights over their two ends within 0.008 eV of this program's on average (1.0% of their mean size), and 0.04 eV at worst."], "search": "The learned potential PET-MAD relaxed 56 starts, and then 32 changes to the lowest. The starts brought the free molecule down onto the layer or into a hole in it, or took its poses from the clean face, so a lower form may lie behind a barrier. Another learned potential relaxed the lowest again. DFT relaxed 6 of the proposed structures.", "reaction": "SiH3CH3(g) → SiH3CH3*", "its_energy_eV": {"covered": {"rev-vdW-DF2": -0.26, "r²SCAN+rVV10": -0.26, "optB88-vdW": -0.36, "RPBE": 0.14, "range": "0.50 eV, 196% of their mean size (0.10 eV without RPBE)", "signs": "differ, but only by RPBE's"}, "clean": {"rev-vdW-DF2": -0.5, "r²SCAN+rVV10": -0.58, "optB88-vdW": -0.47, "RPBE": 0.17}}, "rise_from_the_clean_face_eV": {"rev-vdW-DF2": 0.23, "r²SCAN+rVV10": 0.32, "optB88-vdW": 0.1, "RPBE": -0.03, "range": "0.35 eV, 206% of their mean size (0.22 eV without RPBE)", "signs": "too near zero to tell"}, "in_rev-vdW-DF2": {"bonded": "it lies clear of the slab", "bonded_on_the_clean_face": "Si to 1 Rh; H to 1 Rh", "bonds_to_the_slab_Å": "none, and the nearest contact is 4.43 Å", "own_bonds_Å": {"C1–H2": 1.1, "C1–H3": 1.1, "C1–H4": 1.1, "C1–Si5": 1.88, "Si5–H6": 1.49, "Si5–H7": 1.5, "Si5–H8": 1.5}, "bader_charge_e": 0.01, "bader_charges_e": {"C1": -0.71, "H2": 0.02, "H3": 0.01, "H4": 0.01, "Si5": 2.66, "H6": -0.67, "H7": -0.67, "H8": -0.66}, "work_function_eV": {"the_layer_alone": 6.07, "with_it": 6.09}, "wavenumbers_cm-1": "26 40 51 63 84 103 210 510 512 682 858 859 913 926 934 1242 1409 1412 2147 2151 2153 2944 3023 3025", "to_the_nearest_spectators_Å": ["H4–Cl(l) 3.20", "H2–Cl(l) 3.26", "H8–Cl(l) 3.30"], "structure_Å": "C1 0.00 0.00 4.49; H2 0.61 0.34 3.64; H3 0.34 0.54 5.39; H4 -1.04 0.28 4.29; Si5 0.15 -1.86 4.74; H6 -0.62 -2.29 5.94; H7 1.58 -2.25 4.94; H8 -0.38 -2.60 3.56; Cl(l) -1.87 2.34 1.99; Cl(l) 1.84 1.84 1.03; Cl(l) -1.94 -4.10 1.07"}, "notes": ["SiH3CH3* is bound differently on the clean face (Si to 1 Rh; H to 1 Rh), so the two faces' values are of unlike states."], "doubts": ["Some of these results are doubtful; see the notes after them."], "notes_on_the_results": {"doubts": ["SiH3CH3* has a pose 0.24 eV lower in rev-vdW-DF2 that counts as broken, though its Si–H distance is only 1.91 Å, so its energy depends on where a bond is taken to end.", "In rev-vdW-DF2 1 of 6 starts of SiH3CH3* didn't stay as they were. The lowest of those became SiH2CH3* + H*, 0.24 eV below the given state, which may be short-lived."]}, "run_times": ["a search for a fragment's layers with the learned potential PET-MAD (116 atoms): 2,883 s on 16 vCPUs (AMD EPYC).", "anneals by molecular dynamics, and relaxations with a learned potential, and not DFT (110 atoms): 41 s on one shared H100.", "relaxations with a learned potential, and not DFT, 2 runs (110 to 118 atoms): 1 s each on one shared H100.", "rev-vdW-DF2 relaxation of a slab in our DFT code, 10 runs (110 to 118 atoms): 76 to 1,234 s each on 16 vCPUs (AMD EPYC, Intel Xeon).", "rev-vdW-DF2 single point on a slab in our DFT code, with a search for lower electronic states, 4 runs (110 to 118 atoms): 65 to 501 s each on 16 vCPUs (AMD EPYC, Intel Xeon).", "a search for a fragment's poses with the learned potential PET-MAD (104 atoms): 218 s on 16 vCPUs (AMD EPYC).", "a search for a fragment's poses among spectators with the learned potential PET-MAD (118 atoms): 396 s on 16 vCPUs (AMD EPYC).", "r²SCAN+rVV10 single point on a slab in our DFT code, with a search for lower electronic states, 2 runs (110 to 118 atoms): 309 s each on 16 vCPUs (Intel Xeon).", "optB88-vdW single point on a slab in our DFT code, with a search for lower electronic states, 2 runs (110 to 118 atoms): 49 to 86 s each on 16 vCPUs (Intel Xeon).", "RPBE single point on a slab in our DFT code, with a search for lower electronic states, 2 runs (110 to 118 atoms): 29 to 138 s each on 16 vCPUs (AMD EPYC, Intel Xeon).", "rev-vdW-DF2 force constants of an adsorbate by finite differences in our DFT code, 2 runs (118 atoms): 694 to 821 s each on 16 vCPUs (Intel Xeon)."]}